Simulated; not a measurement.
{"formula": "YbFe6Ge6", "space_group": "P6/mmm", "property": "magnetic moments under pressure", "method": {"name": "r²SCAN, from cells of slightly less and more volume with the shape and atoms relaxed, at 0 K", "program": "dft", "known_error": "In our tests of r²SCAN on three strongly magnetic metals, the net moment's fall with pressure was within 12% of the measured one in two of them, but three times too small in YFe₂, and in 29 crystals whose d ln m/d ln V was 1 or more, another meta-GGA found no magnetic order in half, and typically differed by a factor of two in the rest."}, "notes": ["The values leave out spin–orbit coupling.", "The remaining notes are on the crystal's structure and ground state.", "r²SCAN binds trivalent Yb too weakly, by about 0.6 eV for each Yb atom beyond its usual error, and divalent YbCl₂ by 0.4, in our tests against measurement. It also puts Yb's filled 4f levels too high, which narrows the gap of a compound of divalent Yb or closes it.", "r²SCAN can give a metal moments that are too large, or that the real one lacks, and can choose the wrong order."], "structure": {"cell": {"a": 5.109, "c": 8.147}, "sites": [["Yb", "1a", 0, 0, 0], ["Fe", "6i", 0.5, 0, 0.2502], ["Ge", "2c", "1/3", "2/3", 0], ["Ge", "2d", "1/3", "2/3", 0.5], ["Ge", "2e", 0, 0, 0.3455]], "relaxed_in": "r²SCAN", "starting_structure": "a calculated one from the Materials Project"}, "values": {"log_moment_slope_with_log_volume": 0.84, "hydrostatic_bulk_modulus_GPa": 126}, "ground_state": {"method": "r²SCAN", "program": "dft", "energy_above_hull_meV_per_atom": 0, "magnetic_order": "antiferromagnetic"}, "notes_on_the_results": {"notes": ["With 2% less and more volume (steps of 0.02 in ln V), and the shape and atoms relaxed, in the same magnetic order, the pressure changes by +2.65 and −2.40 GPa, which is a bulk modulus of 126 GPa. Each 1% of volume changes a by 0.37% and c by 0.27%.", "The integral of the spin density's size, which is 1.31 μB per atom, changes by −1.72% when squeezed and by +1.66% when stretched, so d ln m/d ln V is 0.84.", "The remaining notes are on the crystal's structure and ground state.", "Spin–orbit coupling takes the ground state's density of states at the Fermi level from 0.26 to 0.33 per eV per atom."]}, "run_times": {"this_property": ["r²SCAN relaxation in a fixed cell, 5 runs (13 atoms, 600 k-points, spin-polarised): from 1.9 min (1 step) to 2.9 min (2 steps) on 16 vCPUs (AMD EPYC), summing to 13 min."]}}